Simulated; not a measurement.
{"formula": "Tb3GaO6", "space_group": "Cmc2_1", "property": "second-order optical susceptibility", "method": {"name": "r²SCAN perturbation theory to third order, for the electrons at low frequency with the ions held", "program": "Our DFT code, with our own scripts for the figures over directions", "known_error": "In our tests on 17 crystals with gaps over 1.5 eV in r²SCAN, a main entry was typically 15% from the one measured with infrared light and at worst 3 times it, in NaNO₂, and small entries were far rougher."}, "notes": ["The response has local fields but no excitons, and keeps r²SCAN's own gap, which is about 4.3 eV on its k-mesh, though a mesh can miss the band edges.", "d is half of χ⁽²⁾, in Voigt's notation with x, y and z along a, b and c. Symmetry, and Kleinman's at low frequency, gives the entries that aren't listed, and all change sign in the inverted crystal.", "A powder's d is Kurtz and Perry's root mean square over orientations, which ignores phase matching. The largest d is a size, without its sign.", "The tests that give the known error had no compound of Tb.", "The remaining notes are on the crystal's structure and ground state.", "Tb is calculated as trivalent, with its 4f electrons held in the core, so their moment and levels are left out. Its PAW file is pslibrary's, regenerated with an added f projector that was set by agreement with VASP.", "Tb's filled 4f level can really lie above the anions' bands, and narrow the gap greatly.", "The gap in r²SCAN is usually too narrow, unless a real 4f level lies inside it."], "values": {"powder_d_pm_per_V": 1.08, "largest_d_with_pump_and_harmonic_polarised_alike_pm_per_V": 1.87, "light_polarised_for_that_d": "along c", "d_pm_per_V": {"d33": -1.88, "d31": 1.15, "d32": 0.88}, "refractive_indices_for_light_polarised": {"along a": 1.967, "along b": 1.962, "along c": 1.999}, "miller_ratio_pm_per_V": 0.044}, "structure": {"cell": {"a": 8.885, "b": 11.135, "c": 5.429}, "sites": [["Tb", "4a", 0, 0.1026, 0], ["Tb", "8b", 0.1929, 0.3946, 0.0473], ["Ga", "4a", 0, 0.3071, 0.5786], ["O", "4a", 0, 0.2841, 0.2439], ["O", "4a", 0, 0.4606, 0.7187], ["O", "8b", 0.1573, 0.237, 0.7549], ["O", "8b", 0.1601, 0.0158, 0.2747]], "relaxed_in": "r²SCAN", "starting_structure": "a measured one from the Crystallography Open Database"}, "ground_state": {"method": "r²SCAN", "program": "our DFT code", "energy_above_hull_meV_per_atom": 0, "magnetic_order_without_4f_moments": "none"}, "notes_on_the_results": {"notes": ["Miller's ratio is the powder's d over the cube of the mean linear susceptibility. The run bounds its own numerical error at 0.04 pm/V in an entry of d."]}, "run_times": {"this_property": ["Our DFT code, r²SCAN DFPT Raman tensors and χ⁽²⁾ with their ground state (20 atoms, 3×3×3 k-mesh, 96-point k-mesh for the field's response in a reduced basis): 11 min on 16 vCPUs (AMD EPYC)."]}}